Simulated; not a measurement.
{"formula": "CuHg2GaS4", "space_group": "I-4", "property": "point defect", "of": {"defect": "Cu on Ga's site"}, "method": {"name": "r²SCAN supercell at one k-point, searched from several starting structures in PBEsol, corrected for its size, and set against HSE06's band edges", "program": "VASP 6.6.1, with our DFT code for the band edges and the permittivity, and pydefect 0.10.1 for the correction", "known_error": "This sort of defect wasn't checked systematically, but donors' levels deeper than 0.1 eV were 0.4 eV from measured ones on average, and anion vacancies' 0.6 eV; formation energies were 0.5 eV off for Schottky and Frenkel pairs, nearly all in halides, and a like calculation of neutral oxygen vacancies was 0.8 eV off."}, "notes": ["Charges from +2 to −4 were calculated, in a supercell of 48 atoms whose images lie 10.5 Å apart. There, at one mean-value k-point, away from Γ, VASP relaxed 21 defect structures with PBEsol, and then, with r²SCAN, the best at each charge that the defect held. A relaxation stops, often at its first step in the second functional, once it is predicted to gain under 4 meV more in the first or 8 meV in the second, and that gain is counted. One that runs out of steps may have up to 50 meV left. The size correction (after Kumagai and Oba) uses a static permittivity of 16 to 21 by axis, from our DFT code's perturbation theory with r²SCAN. That functional gives this crystal a direct gap of only 0.18 eV, so the permittivity is a rough one, from a coarse k-mesh that avoids the points of high symmetry.", "Where Cu has a partly filled d or f shell, its levels are less sure, since r²SCAN misplaces such a shell.", "Each charge's spin was chosen in PBEsol, at a k-point that splits degenerate levels, so a higher one may be the true one. Only the nearest neighbours are listed, so longer bonds may be left out.", "The remaining notes are on the crystal's structure and ground state.", "r²SCAN puts Cu's and Ag's filled d levels too high, so such a compound's gap is typically 0.6 to 1.1 eV too narrow, and can close."], "caution": "Some of these results are doubtful; see the notes after them.", "structure": {"cell": {"a": 5.661, "c": 10.972}, "sites": [["Cu", "2a", 0, 0, 0], ["Hg", "2b", 0, 0, 0.5], ["Hg", "2c", 0, 0.5, 0.25], ["Ga", "2d", 0, 0.5, 0.75], ["S", "8g", 0.2075, 0.2506, 0.8758]], "relaxed_in": "r²SCAN", "starting_structure": "a calculated one from the Alexandria database"}, "values": {"host_band_gap_eV": 0.98, "stable_charges": [0, -1], "further_charges_may_be_stable": true, "transition_levels": [{"charges": "0/-1", "above_valence_band_eV": null, "below_conduction_band_eV": null}], "formation_energy_with_fermi_level_at_valence_band_top_eV": {"0": null, "-1": 1.06, "-2": 2.15}, "formation_energy_with_fermi_level_in_mid_gap_eV": 0.58, "growth_for_these_energies": {"favours_the_defect": "most", "chemical_potentials_from_elements_at_0_K_eV": {"Cu": -0.18, "Ga": -1.71}, "in_equilibrium_with": ["the phases into which the crystal would decompose, in its place", "solid HgS from the Materials Project", "solid Cu₂GaS₃ from Alexandria"]}, "opposite_growth": {"chemical_potentials_from_elements_at_0_K_eV": {"Cu": -0.48, "Ga": -1.41}, "in_equilibrium_with": ["the phases into which the crystal would decompose, in its place", "elemental Hg", "solid HgGa₂S₄ from the Materials Project"], "adds_to_formation_energy_eV": 0.6}, "unpaired_electrons": {"0": 2, "-1": 1}}, "ground_state": {"method": "r²SCAN", "program": "our DFT code", "energy_above_hull_meV_per_atom": 17, "magnetic_order": "none"}, "notes_on_the_results": {"notes": ["Aligned by the mean electrostatic potential, HSE06's valence-band top lies 0.58 eV below r²SCAN's, and its conduction-band bottom 0.21 eV above r²SCAN's, whose gap is 0.19 eV with the supercell's settings. These values leave out spin–orbit coupling, which narrows the ground state's gap by 0.04 eV. Unless it is said below, a deep level stays put while those edges move, so its depth changes by that edge's shift.", "At a charge of 0 the hole has a wide orbital made of the band's own states, so that hole's energy is counted from the valence-band top, and moves with it from r²SCAN to HSE06. It isn't clear whether one of its orbitals shifts with a band edge from r²SCAN to HSE06, which leaves its acceptor level (between 0.12 and 0.69 eV above the valence-band top) unsettled.", "At a charge of −1, with one unpaired electron and 30% of the atoms' spin on two Cu, it has 4 S at 2.27 Å, where Ga had 4 S at 2.30 Å. At a charge of 0, with two unpaired electrons and 48% of the atoms' spin on five Cu, it has 4 S at 2.27 Å, where Ga had 4 S at 2.30 Å. At a charge of +2, with two unpaired electrons and 50% of the atoms' spin on four Cu and one S, it has 4 S at 2.19 to 2.32 Å, where Ga had 4 S at 2.30 Å, and lies 0.4 Å off the site, and 2 S atoms have moved 0.8 Å off their sites.", "These energies put the crystal 17 meV per atom above its competing phases of other formulas, which is within the functional's error, so it is taken as level with them, which narrows the chemical potentials' range or fixes them.", "At a charge of +2 the defect can capture an electron from the conduction-band bottom, which frees 0.71 eV. Its luminescence isn't settled, since its level (+2/+1) turns on whether one of its orbitals moves with a band edge, which is in doubt, so these numbers are only for information. The atoms then move, by 2.1 amu^½ Å in mass-weighted distance, and give 0.10 eV to phonons, so the emission peaks at 0.61 eV. Of that relaxation, 0.06 eV is the correction for the cell's size, mostly for the ions' polarisation beyond it. The motion and its forces are only those within the cell. They relax too little within the cell for the phonons' energy to be told from noise, but by a classical estimate the band is 0.17 eV wide at half its height at 300 K. As it came, that energy is 21 meV, for a Huang–Rhys factor of 5.0, which is only for information. The two states' parabolas cross 0.90 eV up, which is the classical barrier to capture without light. Any error in HSE06's gap passes into these energies. This capture is at the level (+2/+1), 0.27 eV above the valence-band top and 0.71 eV below the conduction-band bottom. That isn't among the levels above, since the state at a charge of +1 misses being stable by 0.25 eV where it comes nearest. In that state, with one unpaired electron and 47% of the atoms' spin on three Cu and one S, it has 4 S at 2.19 to 2.30 Å, where Ga had 4 S at 2.30 Å, and lies 0.3 Å off the site, and 2 S atoms have moved 0.8 Å off their sites.", "The energy at a charge of +2 turns on whether one of its orbitals shifts with a band edge from r²SCAN to HSE06, so neither that nor its levels are settled. The closed shell at a charge of −2 didn't come out stable, but may be, since in r²SCAN the size correction and the valence-band top's move to HSE06's come to over two thirds of its level's height. Whether a charge more positive than 0 is stable isn't known, since that turns on an energy that this method can't give.", "These numbers aren't settled, and are only for information. With the Fermi level at the valence-band top, the formation energy came out at 0.91 eV at a charge of +2, 1.18 eV at +1 and 0.95 eV at 0. Counted from the valence-band top, the runs put the level (+2/0) at 0.02 eV and the level (0/−1) at 0.12 eV."]}, "run_times": {"this_property": ["Our DFT code, r²SCAN single point (8 atoms, 4×4×4 k-mesh): 7 s on 4 vCPUs (AMD EPYC).", "Our DFT code, HSE06 single point, 2 runs (8 atoms, 5×5×5 k-mesh): 52 to 75 s each on 16 vCPUs (AMD EPYC).", "Our DFT code, HSE06 single point with band energies (8 atoms, 5×5×5 k-mesh, bands at 3 k-points): 89 s on 16 vCPUs (AMD EPYC).", "Our DFT code, r²SCAN single point with band energies (8 atoms, 5×5×5 k-mesh, bands at 4 k-points): 8 s on 4 vCPUs (AMD EPYC).", "Our DFT code, r²SCAN DFPT permittivity and Born charges with their ground state (8 atoms, 4×4×4 k-mesh): 1.9 min on 16 vCPUs (AMD EPYC).", "Our DFT code, r²SCAN DFPT Γ-point phonons with their ground state (8 atoms, 4×4×4 k-mesh): 7.2 min on 16 vCPUs (AMD EPYC).", "pydefect, finite-size charge corrections, 23 runs: 2 to 3 s each on 4 vCPUs (Intel Xeon), summing to 48 s.", "Its runs, timed or not, include those on the perfect crystal, and any on an element, but not those behind its hull of competing phases."]}}